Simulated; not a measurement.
{"formula": "BaZn2Si2O7", "space_group": "Cmcm", "property": "Bader charges", "method": {"name": "r²SCAN, with Bader's analysis of the density", "program": "our DFT code", "known_error": "In our tests on over 100 crystals, our DFT code's and VASP's mean charges of an element differed by 0.01 e in the median, and by about 0.3 e at most, in perchlorates, where our DFT code's match a calculation with all the electrons."}, "notes": ["Sites are numbered by element in the order of the structure's list, and are given only where an element's atoms differ by 0.05 e or more.", "A Bader charge is not an oxidation state: in a salt it's usually smaller, and in an alloy it also counts how the atoms share the space.", "Our own script averages the atoms' charges, and gives any maximum of the density on a bond between two like atoms of a non-metal or metalloid to those atoms.", "The remaining notes are on the crystal's structure and ground state.", "The gap in r²SCAN is typically 20 to 30% too narrow, by our tests."], "structure": {"cell": {"a": 12.96, "b": 7.838, "c": 6.625}, "sites": [["Ba", "4c", 0, 0.2335, 0.25], ["Zn", "8e", 0.2747, 0, 0], ["Si", "8g", 0.1187, 0.7962, 0.25], ["O", "4c", 0, 0.8811, 0.25], ["O", "8g", 0.1929, 0.9663, 0.25], ["O", "16h", 0.1317, 0.3104, 0.5445]], "relaxed_in": "r²SCAN", "starting_structure": "a calculated one from the Materials Project"}, "values": {"mean_charges_e": {"Ba": 1.69, "Zn": 1.36, "Si": 3.31, "O": -1.58}, "charges_of_unlike_sites_e": {"O1": -1.7, "O2": -1.52, "O3": -1.57}, "mean_basin_volumes_Å3": {"Ba": 26.4, "Zn": 10.5, "Si": 2.9, "O": 16.4}}, "ground_state": {"method": "r²SCAN", "program": "our DFT code", "energy_above_hull_meV_per_atom": 0, "magnetic_order": "none"}, "notes_on_the_results": {"notes": ["The remaining notes are on the crystal's structure and ground state.", "The crystal's relaxation began in space group Cmc2_1 with 24 atoms in the primitive cell, and ended within 0.03 Å of the higher symmetry of space group Cmcm."]}, "run_times": {"this_property": ["Our DFT code, r²SCAN single point with Bader charges (24 atoms, 120 k-points): 12 s on 16 vCPUs (AMD EPYC)."]}}